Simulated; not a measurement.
{"series": "Guests making the same hops into vacancies of amorphous Ti₄₂C₁₇N₄₁, in which only the guest changes", "guest": "Si", "host": "amorphous Ti₄₂C₁₇N₄₁", "what": "One Si atom on a site of Ti, hopping into a vacancy of that site's element beside it. A real glass needn't diffuse by vacancies, which can close up, above all when it's warm.", "method": "Plane-wave PAW DFT in our DFT code, in neutral cells at the host's own lattice, with a Gaussian smearing of 0.1 eV and no vibrational terms. r²SCAN relaxed the atoms to about 0.025 eV/Å, and ran climbing-image elastic bands to 0.06, at the one k-point (¼, ¼, ¼) and without the program's default test that a top has only one unstable direction. Its energies are single points with a search for lower electronic states, on a shifted 2×2×2 mesh, with a smooth cutoff centred on 510 eV, and are extrapolated to no smearing. PBEsol and RPBE have the same structures, scaled to the host's volume in that functional, with no relaxation or search of their own, so a very low barrier can come out negative. They start from r²SCAN's state, or for a foreign guest from V to Ni afresh, with a moment on it.", "search": "The learned potential PET-MAD-S 1.6 tried 24 random vacancies, each with up to three of its nearest like atoms. 22 stayed open at both ends of a hop with a barrier, and each took its easiest such hop. r²SCAN ran 12 of them for the host's own atom, and these are among those that it confirmed. So they aren't a fair sample of all its sites, and probably favour that atom over a guest. A guest starts from that atom's band. The potential also relaxed three bowed paths for it, and r²SCAN ran the lowest that went another way, if that was about as low. Other neighbours' hops, and the vacancy's way back round the guest, weren't tried.", "definitions": "The substitution energy is that of exchanging a host atom for the guest, with both elements as reservoirs. It and the binding count from any lower state to which the host relaxed once its atom was put back (host_settled_by_eV). A vacancy's formation energy is against its own element too. The binding is positive where the guest makes the vacancy cheaper to form. The barrier is the path's top over its start. The activation over the host's own atom is the guest's barrier, less that atom's on the same hop and less the binding. An element's reference is its crystal, relaxed in each functional: diamond-type Si; hexagonal close-packed Ti. A rate is (kT/h) exp(−barrier/kT), with that prefactor assumed, for a guest that is already at the start. It ignores the hop back, and so is no rate of diffusion. Neighbours lie within 0.45 Å of the sum of the two covalent radii. Charges and volumes are Bader's, and are null where the program warned of unstable basins at or beside the guest, and for Be, whose charges proved erratic. Moments are Hirshfeld's, and in a host that is otherwise no magnet a small one on the cell alone may be an artefact. atoms_near lists those within 3.6 Å of the guest, by their x, y and z from it in Å. band is at the one k-point, and gives each image's distance of the guest from its start in Å, and its energy in eV. Of the other bands, an unfinished one was usually stopped as too high, so its top is no saddle, and one to no well ends under 0.05 eV below its top. band's_warnings are the program's own codes. estimated_change_at_a_relaxed_volume_eV comes from the pressures and the bulk modulus, and isn't included in any value.", "lab_check": "This sort of host hasn't been checked. In metallic glasses, changes between guests in the main method's mean activation over the host's own atom missed those in measured activation energies of diffusion by 105% of their size.", "known_errors": "Sites differ, and one guest's barriers in one host scatter by a median 60% of their mean. A missed path leaves a barrier too high. Twice as many bowed paths from another seed moved 48 barriers by a mean of 0.000 eV (0.0% of their mean size). Going from the one k-point to the mesh moved 1309 barriers of voids and vacancies by a mean of 0.05 eV (5% of their mean size), and a 3×3×3 mesh then moved 16 voids' barriers by a mean of 0.02 eV (1% of their mean size). VASP's r²SCAN, on the same structures, differed from 23 barriers by a mean of 0.005 eV (0.5% of their mean size). The test of a top's order left 13 voids' barriers unchanged, 12 of them in metallic glasses. Three more, in trial cells of nitrides, gave no comparison, as the repeat found a lower start. No larger cell was tried.", "the_host": {"cells": "3 periodic cells with no surface, chosen from four or five for a low energy and no strong Bragg peak, though so small a cell can be partly ordered or demixed. Learned potentials quenched them from the melt (NEP89, under 1 GPa, at about 100 K/ps; PET-MAD-S 1.6 at about 800 K/ps), with springs to keep hot anions from pairing. The learned PET-MAD-S 1.6 annealed each briefly and kept whichever of 380 or more local disturbances, swaps of unlike atoms among them, lowered it, and r²SCAN relaxed it to about zero stress. Such a glass can still settle further, and a deposited film can be more porous, less pure or crystalline.", "atoms_in_a_cell": {"C": 20, "N": 50, "Ti": 50}, "in_r²SCAN_without_spin": {"density_g_cm3": 4.28, "one_cell's_rough_bulk_modulus_GPa": 150, "states_at_the_Fermi_level_per_eV_and_atom": 0.25, "mean_Bader_charges_e": {"C": -0.75, "N": -1.59, "Ti": 1.89}}}, "over_the_hops": {"on_Ti_sites": {"substitution_energy_eV": {"count": 4, "mean": {"r²SCAN": 2.46, "PBEsol": 2.34, "RPBE": 2.25}, "r²SCAN's_range": [1.64, 2.79], "r²SCAN's_standard_error": 0.28, "methods'_agreement_beyond_0.05_eV": {"on_each_member's_sign": {"agree": 4, "disagree": 0}, "on_each_pair's_order": {"agree": 5, "disagree": 0, "too_close_to_tell": 1}}}, "binding_to_the_vacancy_eV": {"count": 4, "mean": {"r²SCAN": 0.11, "PBEsol": 0.15, "RPBE": 0.1}, "r²SCAN's_range": [-0.49, 1.17], "r²SCAN's_standard_error": 0.36, "methods'_agreement_beyond_0.05_eV": {"on_each_member's_sign": {"agree": 2, "disagree": 1, "too_close_to_tell": 1}, "on_each_pair's_order": {"agree": 5, "disagree": 1}}}, "barrier_eV": {"count": 4, "mean": {"r²SCAN": 1.14, "PBEsol": 1.11, "RPBE": 1.02}, "r²SCAN's_range": [0.33, 2.17], "r²SCAN's_standard_error": 0.4, "methods'_agreement_beyond_0.05_eV": {"on_each_member's_sign": {"agree": 4, "disagree": 0}, "on_each_pair's_order": {"agree": 6, "disagree": 0}}}, "activation_over_the_host's_own_atom_eV": {"count": 4, "mean": {"PBEsol": -0.42, "RPBE": -0.41}, "r²SCAN's_range": [-2.13], "r²SCAN's_standard_error": 0.63, "methods'_agreement_beyond_0.05_eV": {"on_each_member's_sign": {"agree": 4, "disagree": 0}, "on_each_pair's_order": {"agree": 6, "disagree": 0}}}}}, "hops": [{"hop": 1, "cell": 1, "between_sites_of": "Ti", "barrier_eV": {"r²SCAN": 0.74, "PBEsol": 0.51, "RPBE": 0.71}, "end_over_start_eV": {"r²SCAN": 0.49, "PBEsol": 0.24, "RPBE": 0.4}, "substitution_energy_eV": {"r²SCAN": 2.79, "PBEsol": 2.77, "RPBE": 2.59}, "binding_to_the_vacancy_eV": {"r²SCAN": 1.17, "PBEsol": 1.13, "RPBE": 1.12}, "activation_over_the_host's_own_atom_eV": {"r²SCAN": -2.13, "PBEsol": -2.27, "RPBE": -1.99}, "barrier_of_the_host's_own_atom_eV": {"r²SCAN": 1.7, "PBEsol": 1.65, "RPBE": 1.57}, "vacancy's_formation_energy_with_no_guest_eV": {"r²SCAN": 4.59, "PBEsol": 5.22, "RPBE": 3.99}, "log10_of_the_hop's_rate_per_s": {"100 °C": {"r²SCAN": 2.9, "PBEsol": 6.0, "RPBE": 3.4, "spread": 3.1}, "400 °C": {"r²SCAN": 7.6, "PBEsol": 9.3, "RPBE": 7.9, "spread": 1.7}}, "in_r²SCAN": {"with_no_vacancy": {"distance_from_the_site_Å": 0.5, "neighbours": {"C": {"count": 1, "shortest_Å": 1.9, "mean_Å": 1.9}, "N": {"count": 3, "shortest_Å": 1.73, "mean_Å": 1.75}, "Ti": {"count": 5, "shortest_Å": 2.54, "mean_Å": 2.83}}, "charge_e": 3.02, "volume_Å³": 4.1, "moment_μB": 0.0}, "at_the_start": {"neighbours": {"C": {"count": 1, "shortest_Å": 1.86, "mean_Å": 1.86}, "N": {"count": 3, "shortest_Å": 1.7, "mean_Å": 1.74}, "Ti": {"count": 4, "shortest_Å": 2.77, "mean_Å": 2.93}}, "charge_e": 3.09, "volume_Å³": 3.7, "moment_μB": 0.0, "cell's_moment_μB": 0.5, "atoms_near": "N -0.78 1.10 1.02; N 1.67 0.44 -0.28; N -1.19 0.20 -1.28; C 0.37 -1.56 0.94; Ti 2.49 -1.20 0.12; Ti -2.36 1.46 -0.23; Ti -0.61 -0.57 -2.94; Ti 0.15 -3.10 -0.33; N -0.60 -2.46 -1.94; Ti -0.39 2.99 1.10; Ti 2.49 2.12 0.00; N 1.01 0.30 -3.14; Ti -1.34 -2.14 2.15; N -2.88 -0.77 1.74; Ti -1.93 1.10 2.65; N 1.25 2.95 -1.48; N 1.60 2.65 1.74"}, "at_the_top": {"neighbours": {"C": {"count": 1, "shortest_Å": 1.77, "mean_Å": 1.77}, "N": {"count": 2, "shortest_Å": 1.66, "mean_Å": 1.68}, "Ti": {"count": 4, "shortest_Å": 2.76, "mean_Å": 2.97}}, "charge_e": 2.94, "volume_Å³": 4.8, "moment_μB": 0.0, "atoms_near": "N -1.35 0.93 -0.27; N 1.36 0.28 -0.99; C -0.04 -1.76 0.09; C -0.53 0.31 2.42; N 0.95 2.47 0.66; Ti 2.16 -1.44 -0.96; Ti -0.95 2.86 -0.03; Ti -2.51 0.91 1.45; Ti 2.02 2.07 -1.03; Ti -1.81 -2.31 1.19; N 2.65 -1.27 1.21; C 0.29 -0.19 3.30; Ti 1.18 -2.68 1.60; Ti -0.40 -3.16 -1.34; Ti -2.92 1.33 -1.42"}, "moving_most_across_the_top": "the guest", "at_the_end": {"neighbours": {"C": {"count": 2, "shortest_Å": 1.81, "mean_Å": 1.87}, "N": {"count": 2, "shortest_Å": 1.7, "mean_Å": 1.73}, "Ti": {"count": 5, "shortest_Å": 2.76, "mean_Å": 2.98}}, "charge_e": 3.06, "volume_Å³": 3.7, "moment_μB": 0.0}, "jump_Å": 1.41, "neighbours_left_behind": 4, "other_atoms_that_moved_over_1_Å": [], "band": [[0.0, 0.0], [0.1, 0.33], [0.5, 0.56], [0.8, 0.47], [1.2, 0.72], [1.4, 0.53], [1.4, 0.48]], "moved_with_spin": false, "rise_in_the_cell's_pressure_from_start_to_top_GPa": -0.29, "estimated_change_at_a_relaxed_volume_eV": {"barrier": 0.02}}}, {"hop": 2, "cell": 2, "between_sites_of": "Ti", "doubts": ["Some of these results are doubtful; see the notes after them."], "barrier_eV": {"r²SCAN": 2.17, "PBEsol": 2.11, "RPBE": 1.76}, "end_over_start_eV": {"r²SCAN": 2.15, "PBEsol": 2.14, "RPBE": 1.75}, "substitution_energy_eV": {"r²SCAN": 1.64, "PBEsol": 1.35, "RPBE": 1.45}, "binding_to_the_vacancy_eV": {"r²SCAN": -0.49, "PBEsol": -0.62, "RPBE": -0.47}, "activation_over_the_host's_own_atom_eV": {"PBEsol": 0.9, "RPBE": 0.56}, "barrier_of_the_host's_own_atom_eV": {"PBEsol": 1.84, "RPBE": 1.67}, "vacancy's_formation_energy_with_no_guest_eV": {"r²SCAN": 3.32, "PBEsol": 3.8, "RPBE": 2.87}, "log10_of_the_hop's_rate_per_s": {"100 °C": {"r²SCAN": -16.4, "PBEsol": -15.6, "RPBE": -10.9, "spread": 5.5}, "400 °C": {"r²SCAN": -3.1, "PBEsol": -2.6, "RPBE": 0.0, "spread": 3.1}}, "in_r²SCAN": {"with_no_vacancy": {"distance_from_the_site_Å": 0.5, "neighbours": {"C": {"count": 1, "shortest_Å": 1.84, "mean_Å": 1.84}, "N": {"count": 3, "shortest_Å": 1.72, "mean_Å": 1.74}, "Ti": {"count": 3, "shortest_Å": 2.96, "mean_Å": 3.06}}, "charge_e": 3.15, "volume_Å³": 3.3, "moment_μB": 0.0, "cell's_moment_μB": 0.5}, "at_the_start": {"neighbours": {"C": {"count": 1, "shortest_Å": 1.81, "mean_Å": 1.81}, "N": {"count": 3, "shortest_Å": 1.74, "mean_Å": 1.75}, "Ti": {"count": 4, "shortest_Å": 2.74, "mean_Å": 2.82}}, "charge_e": 3.14, "volume_Å³": 3.4, "moment_μB": 0.0, "atoms_near": "N -1.02 -0.37 1.36; N 1.65 -0.13 0.54; N -0.58 -1.14 -1.21; C -0.90 1.49 -0.49; Ti -2.28 -1.52 0.01; Ti -0.59 0.99 -2.50; N 1.25 0.95 -2.27; Ti 0.89 -1.44 2.21; Ti -2.64 1.19 0.81; N -0.05 -2.91 0.82; C -1.85 2.34 -1.05; Ti 0.32 -3.09 -1.12; N 1.44 3.00 -0.29; N 1.99 -2.12 -1.70; Ti 3.18 -0.94 -0.67; Ti -0.30 3.48 0.37; Ti 2.91 0.80 1.84; Ti 2.63 1.98 -1.36; N 0.93 -0.04 3.47"}, "at_the_top": {"neighbours": {"N": {"count": 3, "shortest_Å": 1.78, "mean_Å": 1.87}, "Ti": {"count": 3, "shortest_Å": 2.72, "mean_Å": 2.75}}, "charge_e": 2.0, "volume_Å³": 9.0, "moment_μB": 0.0}, "moving_most_across_the_top": "the guest", "at_the_end": {"neighbours": {"N": {"count": 3, "shortest_Å": 1.78}, "Ti": {"count": 4, "shortest_Å": 2.67, "mean_Å": 2.83}}, "charge_e": 2.02, "volume_Å³": 9.0, "moment_μB": 0.0}, "jump_Å": 2.25, "neighbours_left_behind": 6, "other_atoms_that_moved_over_1_Å": ["C 1.0"], "band": [[0.0, 0.0], [0.1, 0.34], [1.1, 1.67], [1.3, 2.04], [1.4, 1.44], [1.3, 1.28], [1.6, 1.39], [1.6, 1.61], [1.6, 1.6], [2.1, 2.18], [2.2, 2.18]], "band's_warnings": ["neb_end_point"], "moved_with_spin": false, "rise_in_the_cell's_pressure_from_start_to_top_GPa": 1.17, "estimated_change_at_a_relaxed_volume_eV": {"barrier": -0.07}}, "notes_on_the_results": {"doubts": ["The end lies under 0.05 eV below the top, on the band or in the single points, so the guest may fall straight back."]}}, {"hop": 3, "cell": 2, "between_sites_of": "Ti", "barrier_eV": {"r²SCAN": 0.33, "PBEsol": 0.19, "RPBE": 0.29}, "end_over_start_eV": {"PBEsol": -0.46, "RPBE": -0.28}, "substitution_energy_eV": {"r²SCAN": 2.79, "PBEsol": 2.79, "RPBE": 2.58}, "binding_to_the_vacancy_eV": {"r²SCAN": -0.12, "PBEsol": -0.04, "RPBE": -0.08}, "activation_over_the_host's_own_atom_eV": {"r²SCAN": -0.36, "PBEsol": -0.64, "RPBE": -0.46}, "barrier_of_the_host's_own_atom_eV": {"r²SCAN": 0.81, "PBEsol": 0.87}, "vacancy's_formation_energy_with_no_guest_eV": {"r²SCAN": 4.2, "PBEsol": 4.57, "RPBE": 3.5}, "log10_of_the_hop's_rate_per_s": {"100 °C": {"r²SCAN": 8.4, "PBEsol": 10.3, "RPBE": 9.0, "spread": 1.9}, "400 °C": {"r²SCAN": 10.7, "PBEsol": 11.7, "RPBE": 11.0, "spread": 1.0}}, "in_r²SCAN": {"with_no_vacancy": {"distance_from_the_site_Å": 0.5, "neighbours": {"C": {"count": 1, "shortest_Å": 1.93, "mean_Å": 1.93}, "N": {"count": 3, "shortest_Å": 1.71, "mean_Å": 1.75}, "Ti": {"count": 6, "shortest_Å": 2.63, "mean_Å": 2.82}}, "charge_e": 2.98, "volume_Å³": 3.8, "moment_μB": 0.0}, "at_the_start": {"neighbours": {"C": {"count": 1, "shortest_Å": 1.93, "mean_Å": 1.93}, "N": {"count": 3, "shortest_Å": 1.71, "mean_Å": 1.76}, "Ti": {"count": 6, "shortest_Å": 2.62, "mean_Å": 2.81}}, "charge_e": 2.94, "volume_Å³": 4.1, "moment_μB": 0.0, "atoms_near": "N -0.62 1.58 0.19; N -1.09 -0.50 -1.29; N -0.69 -1.22 1.15; C 1.76 -0.35 -0.72; C -1.10 -0.49 2.31; Ti 1.30 -2.18 0.61; Ti -0.76 1.50 -2.03; N 1.44 -0.75 2.20; Ti -1.53 -2.26 -0.34; Ti 0.29 -1.44 -2.50; Ti -2.16 1.23 1.50; N 2.82 -0.96 -0.16; Ti 0.49 0.87 2.90; N 0.14 -2.92 -0.95; Ti 2.15 0.98 -2.30; N 1.52 2.29 1.91; N 0.39 0.37 -3.36; Ti 0.03 3.22 1.36; N -3.49 -0.11 0.23"}, "at_the_top": {"neighbours": {"C": {"count": 1, "shortest_Å": 1.92, "mean_Å": 1.92}, "N": {"count": 4, "shortest_Å": 1.72, "mean_Å": 1.94}, "Ti": {"count": 6, "shortest_Å": 2.54, "mean_Å": 2.87}}, "charge_e": 2.9, "volume_Å³": 4.1, "moment_μB": 0.0, "atoms_near": "N -0.82 1.51 -0.09; N -1.05 -1.24 0.85; C 1.52 -0.41 -1.09; N 1.07 -0.51 1.65; N -1.39 -0.52 -1.60; C -1.45 -0.48 1.99; Ti 1.03 -2.32 0.17; Ti 0.10 0.97 2.61; N 2.58 -1.04 -0.54; Ti -1.07 1.40 -2.29; Ti -1.81 -2.20 -0.68; Ti -2.46 1.19 1.10; N 1.18 2.36 1.65; Ti -0.02 -1.40 -2.80; N -0.17 -2.94 -1.30; Ti 1.86 0.96 -2.65; Ti -0.30 3.25 1.03; Ti -0.39 -2.19 2.70"}, "moving_most_across_the_top": "the guest", "at_the_end": {"neighbours": {"C": {"count": 1, "shortest_Å": 1.89, "mean_Å": 1.89}, "N": {"count": 3, "shortest_Å": 1.75, "mean_Å": 1.77}, "Ti": {"count": 3, "shortest_Å": 2.62, "mean_Å": 2.92}}, "charge_e": 3.07, "volume_Å³": 3.7, "moment_μB": 0.0}, "jump_Å": 3.42, "neighbours_left_behind": 10, "other_atoms_that_moved_over_1_Å": [], "band": [[0.0, 0.0], [0.5, 0.35], [1.2, 0.03], [1.8, -0.14], [2.6, -0.11], [2.8, -0.1], [3.0, 0.29], [3.4, -0.33]], "band's_warnings": ["neb_end_point"], "moved_with_spin": false, "rise_in_the_cell's_pressure_from_start_to_top_GPa": -0.36, "estimated_change_at_a_relaxed_volume_eV": {"barrier": 0.02}}}, {"hop": 4, "cell": 3, "between_sites_of": "Ti", "barrier_eV": {"r²SCAN": 1.3, "PBEsol": 1.61, "RPBE": 1.31}, "end_over_start_eV": {"r²SCAN": -0.04, "PBEsol": 0.06, "RPBE": -0.02}, "substitution_energy_eV": {"r²SCAN": 2.61, "PBEsol": 2.47, "RPBE": 2.38}, "binding_to_the_vacancy_eV": {"r²SCAN": -0.1, "PBEsol": 0.15, "RPBE": -0.17}, "activation_over_the_host's_own_atom_eV": {"r²SCAN": 0.11, "PBEsol": 0.32, "RPBE": 0.23}, "barrier_of_the_host's_own_atom_eV": {"r²SCAN": 1.29, "PBEsol": 1.15, "RPBE": 1.25}, "vacancy's_formation_energy_with_no_guest_eV": {"r²SCAN": 3.02, "PBEsol": 3.43, "RPBE": 2.49}, "log10_of_the_hop's_rate_per_s": {"100 °C": {"r²SCAN": -4.6, "PBEsol": -8.9, "RPBE": -4.7, "spread": 4.3}, "400 °C": {"r²SCAN": 3.4, "PBEsol": 1.1, "RPBE": 3.4, "spread": 2.3}}, "in_r²SCAN": {"with_no_vacancy": {"distance_from_the_site_Å": 0.3, "neighbours": {"C": {"count": 2, "shortest_Å": 1.86, "mean_Å": 1.88}, "N": {"count": 2, "shortest_Å": 1.7, "mean_Å": 1.72}, "Ti": {"count": 6, "shortest_Å": 2.75, "mean_Å": 2.97}}, "charge_e": 3.02, "volume_Å³": 3.9, "moment_μB": 0.0}, "at_the_start": {"neighbours": {"C": {"count": 3, "shortest_Å": 1.97, "mean_Å": 1.99}, "N": {"count": 2, "shortest_Å": 1.71, "mean_Å": 1.73}, "Ti": {"count": 4, "shortest_Å": 2.71, "mean_Å": 2.88}}, "charge_e": 3.03, "volume_Å³": 3.8, "moment_μB": 0.0, "atoms_near": "N -1.53 0.74 0.21; N 0.84 1.36 -0.73; C 1.26 -0.23 1.50; C -0.44 -1.45 -1.29; C -0.72 -1.87 0.13; N 2.14 -0.79 0.64; Ti -0.87 2.51 -0.52; Ti -2.58 -1.00 -0.37; Ti 1.19 -2.69 0.06; Ti 2.10 2.12 0.84; N 0.44 2.46 1.88; Ti 0.79 0.97 3.20; Ti -1.12 -0.85 -3.19"}, "at_the_top": {"neighbours": {"C": {"count": 2, "shortest_Å": 1.84, "mean_Å": 1.87}, "N": {"count": 2, "shortest_Å": 1.67, "mean_Å": 1.73}, "Ti": {"count": 5, "shortest_Å": 2.69, "mean_Å": 2.97}}, "charge_e": 2.98, "volume_Å³": 4.2, "moment_μB": 0.0, "atoms_near": "N 0.25 1.63 -0.28; N 1.35 -0.38 1.12; C -0.98 -1.13 -1.07; C -1.18 -1.41 0.44; C 0.82 0.15 2.31; Ti 0.62 -2.53 0.69; N -2.36 1.07 0.95; N 2.16 -0.44 -1.86; Ti 0.85 -1.80 -2.25; Ti -1.29 2.72 0.33; Ti 1.52 2.25 1.37; Ti 2.93 -1.00 -0.19; Ti -3.16 -0.50 0.30; Ti -1.75 -0.41 -2.81; Ti 1.30 3.03 -1.30; N -0.27 2.77 2.21"}, "moving_most_across_the_top": "the guest", "at_the_end": {"neighbours": {"N": {"count": 4, "shortest_Å": 1.68, "mean_Å": 1.75}, "Ti": {"count": 5, "shortest_Å": 2.6, "mean_Å": 2.84}}, "charge_e": 3.12, "volume_Å³": 3.5, "moment_μB": 0.0}, "jump_Å": 2.8, "neighbours_left_behind": 8, "other_atoms_that_moved_over_1_Å": ["N 1.1"], "band": [[0.0, 0.0], [0.1, 0.08], [0.1, 0.07], [0.1, 0.18], [0.2, 0.46], [0.8, 1.31], [1.5, 0.31], [1.7, 0.06], [2.0, 0.55], [2.6, 0.22], [2.8, -0.01]], "moved_with_spin": false, "rise_in_the_cell's_pressure_from_start_to_top_GPa": 0.57, "estimated_change_at_a_relaxed_volume_eV": {"barrier": 0.02}}, "notes_on_the_results": {"doubts": ["At the end, a host atom lies over 1 Å from its place in the hop of the host's own atom."]}}], "run_times": ["r²SCAN relaxations and elastic bands in our DFT code, for a hop into a vacancy, 4 runs (119 atoms): 29 to 48 s each on one H200.", "searches for lower electronic states, and single points in r²SCAN, PBEsol and RPBE, in our DFT code, 7 runs (119 to 120 atoms): 31 to 98 s each on one H200.", "a search for paths on the learned potential PET-MAD-S 1.6, 4 runs (119 atoms): 462 to 824 s each on 4 vCPUs (AMD EPYC).", "r²SCAN relaxations and elastic bands in our DFT code, for a hop into a vacancy, 4 runs (119 atoms): 29 to 119 s each on one H100.", "searches for lower electronic states, and single points in r²SCAN, PBEsol and RPBE, in our DFT code, 8 runs (119 to 120 atoms): 33 to 112 s each on one H100.", "r²SCAN relaxations in our DFT code, of a guest on the host's site, 4 runs (120 atoms): 172 to 481 s each on 8 vCPUs (AMD EPYC).", "r²SCAN relaxation of an element's crystal in our DFT code, 2 runs (2 atoms): 6 to 12 s each on 8 vCPUs (AMD EPYC).", "PBEsol relaxation of an element's crystal in our DFT code, 2 runs (2 atoms): 5 to 8 s each on 8 vCPUs (AMD EPYC).", "RPBE relaxation of an element's crystal in our DFT code, 2 runs (2 atoms): 6 to 8 s each on 8 vCPUs (AMD EPYC)."]}